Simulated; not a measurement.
{"formula": "LaScPd2", "space_group": "P4/mmm", "property": "Bader charges", "method": {"name": "r²SCAN, with Bader's analysis of the density", "program": "our DFT code", "known_error": "In our tests on over 100 crystals, our DFT code's and VASP's mean charges of an element differed by 0.01 e in the median, and by about 0.3 e at most, in perchlorates, where our DFT code's match a calculation with all the electrons."}, "notes": ["A Bader charge is not an oxidation state: in a salt it's usually smaller, and in an alloy it also counts how the atoms share the space.", "Our own script averages the atoms' charges, and gives any maximum of the density on a bond between two like atoms of a non-metal or metalloid to those atoms.", "Electrons between the atoms, as in an electride, count as an atom's unless the density has a maximum there."], "structure": {"cell": {"a": 3.411, "c": 7.206}, "sites": [["La", "1a", 0, 0, 0], ["Sc", "1b", 0, 0, 0.5], ["Pd", "2h", 0.5, 0.5, 0.294]], "relaxed_in": "r²SCAN", "starting_structure": "a calculated one from the Alexandria database"}, "values": {"mean_charges_e": {"La": 1.25, "Sc": 1.61, "Pd": -1.43}, "mean_basin_volumes_Å3": {"La": 22.2, "Sc": 11.0, "Pd": 25.3}}, "ground_state": {"method": "r²SCAN", "program": "our DFT code", "energy_above_hull_meV_per_atom": 72, "magnetic_order": "none"}, "run_times": {"this_property": ["Our DFT code, r²SCAN single point with Bader charges (4 atoms, 2,560 k-points): 23 s on 4 vCPUs (AMD EPYC)."]}}